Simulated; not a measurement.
{"formula": "K3TiOF5", "space_group": "Cm", "property": "Bader charges", "method": {"name": "r²SCAN, with Bader's analysis of the density", "program": "our DFT code", "known_error": "In our tests on over 100 crystals, our DFT code's and VASP's mean charges of an element differed by 0.01 e in the median, and by about 0.3 e at most, in perchlorates, where our DFT code's match a calculation with all the electrons."}, "notes": ["Sites are numbered by element in the order of the structure's list, and are given only where an element's atoms differ by 0.05 e or more.", "A Bader charge is not an oxidation state: in a salt it's usually smaller, and in an alloy it also counts how the atoms share the space.", "Our own script averages the atoms' charges, and gives any maximum of the density on a bond between two like atoms of a non-metal or metalloid to those atoms.", "The remaining notes are on the crystal's structure and ground state.", "In a wide-gap oxide of Ti, V, Nb, Ta, Mo or W, the gap in r²SCAN is typically 0 to 15% below the measured edge of absorption, by our tests."], "values": {"mean_charges_e": {"K": 0.9, "Ti": 2.4, "O": -1.1, "F": -0.8}, "charges_of_unlike_sites_e": {"F1": -0.84, "F2": -0.79, "F3": -0.78}, "mean_basin_volumes_Å3": {"K": 19.7, "Ti": 6.8, "O": 18.4, "F": 16.1}}, "structure": {"cell": {"a": 10.462, "b": 6.015, "c": 6.291, "beta": 123.41}, "sites": [["K", "2a", 0, 0, 0], ["K", "2a", 0.2411, 0, 0.7342], ["K", "2a", 0.4848, 0, 0.4758], ["Ti", "2a", 0.7565, 0, 0.2616], ["O", "2a", 0.9383, 0, 0.5236], ["F", "2a", 0.5309, 0, 0.9335], ["F", "4b", 0.1765, 0.2759, 0.3803], ["F", "4b", 0.2889, 0.2732, 0.0779]], "relaxed_in": "r²SCAN", "starting_structure": "a calculated one from the Alexandria database"}, "ground_state": {"method": "r²SCAN", "program": "our DFT code", "energy_above_hull_meV_per_atom": 22, "magnetic_order": "none"}, "run_times": {"this_property": ["Our DFT code, r²SCAN single point with Bader charges (10 atoms, 6×6×6 k-mesh): 36 s on 4 vCPUs (Intel Xeon)."]}}